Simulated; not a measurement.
{"formula": "RbPt2S3", "space_group": "R-3m", "property": "point defect", "of": {"defect": "O on S's site"}, "method": {"name": "HSE06 supercell at one k-point, with the atoms held where r²SCAN left them after a search in PBEsol, and corrected for its size", "program": "VASP 6.6.1, with our DFT code for the band gap and the permittivities, and pydefect 0.10.1 for the correction"}, "notes": ["Charges from +2 to −2 were calculated, in a supercell of 48 atoms whose images lie 10.6 Å apart. There, at one mean-value k-point, away from Γ, VASP relaxed 15 defect structures with PBEsol, and then, with r²SCAN, the best at each charge that the defect held. A relaxation stops, often at its first step in the second functional, once it is predicted to gain under 4 meV more in the first or 8 meV in the second, and that gain is counted. One that runs out of steps may have up to 50 meV left. The size correction (after Kumagai and Oba) uses a static permittivity of 5.3 to 12.5 by axis.", "An electron that might trap itself beside it wasn't sought. Only the nearest neighbours are listed, so longer bonds may be left out.", "The remaining notes are on the crystal's structure and ground state.", "The gap in r²SCAN is typically 20 to 30% too narrow, by our tests.", "With spin–orbit coupling a gap in r²SCAN is usually too narrow, so it needn't be nearer the real one than the gap without."], "caution": "Some of these results are doubtful; see the notes after them.", "structure": {"cell": {"a": 7.096, "c": 20.192}, "sites": [["Rb", "6c", 0, 0, 0.194], ["Pt", "3a", 0, 0, 0], ["Pt", "9e", 0.5, 0, 0], ["S", "18h", 0.1628, 0.8372, 0.6086]], "relaxed_in": "r²SCAN", "starting_structure": "a calculated one from the Materials Cloud three-dimensional crystals database, as copied in the data set Massive Atomic Diversity"}, "values": {"host_band_gap_eV": 2.17, "stable_charges": [0, -1], "further_charges_may_be_stable": true, "transition_levels": [{"charges": "0/-1", "above_valence_band_eV": 2.16, "below_conduction_band_eV": 0.01}]}, "ground_state": {"method": "r²SCAN", "program": "our DFT code", "energy_above_hull_meV_per_atom": 0, "magnetic_order": "none"}, "notes_on_the_results": {"notes": ["VASP then ran HSE06 on four of the defect's structures and on the perfect cell, with the atoms held. Those are the states that were stable in r²SCAN or might become so, and the hybrid hasn't tested any other charge. The valence-band top is the perfect cell's highest level, moved by r²SCAN's step from its k-point to the true top, and the gap of 2.2 eV is HSE06's by our DFT code. These values leave out spin–orbit coupling, which narrows the ground state's gap by 0.10 eV.", "A charge of +1 isn't counted, since its last carriers may belong to the host, and stay near the defect only in so small a cell. But it may be a real state of the defect.", "As the Fermi level rises through the gap, the defect's charge seems to go from +1 to 0, then −1. (+1/0) isn't settled, and came out 0.01 eV above the valence-band top and 2.16 eV below the conduction-band bottom. (0/−1) lies 2.16 eV above the valence-band top and 0.01 eV below the conduction-band bottom.", "Counting from the valence-band top, the study from r²SCAN's energies, in the same gap, has (0/−1) at 2.13 eV.", "At a charge of 0, it has 3 Pt at 2.12 to 2.19 Å, where S had 3 Pt at 2.34 to 2.40 Å, and lies 0.3 Å off the site. At a charge of −1, with one unpaired electron and 74% of the atoms' spin on one Pt and one S, it has 3 Pt at 2.08 to 2.55 Å, where S had 3 Pt at 2.34 to 2.40 Å, and lies 0.3 Å off the site, and one Rb atom has moved 0.9 Å towards the defect's site. At a charge of +1, with one unpaired electron and 61% of the atoms' spin on one O and two Pt, it has 3 Pt at 2.08 to 2.19 Å, where S had 3 Pt at 2.34 to 2.40 Å, and lies 0.4 Å off the site.", "The level (0/−1) lies so near the conduction-band bottom that the charge −1 may not be stable."], "on_the_method": {"known_error": "This sort of defect wasn't checked systematically, but donors' levels deeper than 0.1 eV were 0.3 eV from measured ones on average, and anion vacancies' 0.5 eV."}}, "run_times": {"this_property": ["Our DFT code, r²SCAN single point (12 atoms, 50 k-points): 7 s on 4 vCPUs (AMD EPYC).", "Our DFT code, HSE06 single point with band energies (12 atoms, 4×4×4 k-mesh, bands at 1 k-point): 53 s on 16 vCPUs (AMD EPYC).", "Our DFT code, r²SCAN single point with band energies (12 atoms, 4×4×4 k-mesh, bands at 4 k-points): 9 s on 4 vCPUs (AMD EPYC).", "Our DFT code, r²SCAN DFPT Γ-point phonons, permittivity and Born charges with their ground state (12 atoms, 108 k-points, further k-points of its own for the field's response): 54 s on 16 vCPUs (AMD EPYC).", "pydefect, finite-size charge corrections, 18 runs: 2 to 3 s each on 4 vCPUs (AMD EPYC), summing to 39 s.", "Its runs, timed or not, include those on the perfect crystal, and the semilocal search for the defect's structures."]}}